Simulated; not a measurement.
{"step": "Zn(C2H5)2* + IrCl(CO)3* → Zn(C2H5)2Cl* + Ir(CO)3*", "face": "Ir(111)", "about": "Part of a network of reactions for the thermal atomic layer deposition of Ir on itself. The slab was cut from the crystal at rev-vdW-DF2's lattice (a = 3.859 Å), and is 11.1 Å thick, with its lowest 67% of atoms held. In rev-vdW-DF2's tests of this slab with Cl, CO and an adatom, a finer k-mesh than the energies' moved an energy of adsorption by up to 0.02 eV (1.0%), a wider cell (where the site was the same) by 0.05 eV (2.3%), and more held layers by 0.06 eV (2.9%), where the percentages are of those energies' mean size.", "method": "Plane-wave PAW DFT in our DFT code. rev-vdW-DF2 made the structures and vibrations, from starts that learned potentials proposed, and r²SCAN+rVV10, optB88-vdW and RPBE are single points on those structures. optB88-vdW is close kin to rev-vdW-DF2, so their agreement shows little, and RPBE has no dispersion, so it binds large fragments too weakly. A star marks what is adsorbed. Each fragment is alone in its cell on a clean face, where a film that grows is crowded and rough. Energies are electronic, with no zero-point energy unless they say so. The slab is Ir150, with its lowest 100 atoms held, in a cell of 1.61 nm² by 30 Å, with a dipole correction. Its k-mesh is 2×2 shifted for structures and 3×3 shifted for energies, which are extrapolated from a Gaussian smearing of 0.2 eV. Each energy had a search for lower electronic states. rev-vdW-DF2's also tested for a magnet, and the other methods have spin only where it found one. Wavenumbers are with the slab held still, so by the reduced mass the stretch of a bond to one of its atoms is too low, by up to about half where that atom is much the lighter. Reactants and products are each at their lowest found, and apart, from runs that aren't among those timed here. For a metal complex that any cycle doses, a whole silane, H2, O2, O3 and N2O, that is only among the forms in which it lands from the gas. Atoms count as bonded within 1.22 times the sum of their covalent radii plus 0.1 Å, and hollows of different stacking aren't told apart.", "search": "The learned potential PET-MAD began 36 scans and 80 guesses with the bonds half made, and refined the lowest, which it also tried at 24 other places. Another learned potential climbed from 32 copies of the lowest tops. DFT tried 1 of the lowest paths, and a lower one may exist. Moves between sites and conformers are taken to be faster than the step. One calculator jumped between all these structures, which is the likely cause of any warning on its trajectory's energy.", "known_errors": ["Against 15 barriers of small molecules on Ru, Rh, Ir and NiAl, derived from measurements (three are those of functionals that match molecular beams, one of them RPBE), the mean absolute error was 0.41 eV (46% of the mean size) in rev-vdW-DF2, 0.50 (55%) in r²SCAN+rVV10, 0.35 (39%) in optB88-vdW and 0.16 (18%) in RPBE. On average rev-vdW-DF2 put the 7 from the gas 0.56 eV (77%) too low, the 5 splittings on the surface 0.29 eV (31%) too low and the 3 recombinations 0.28 eV (22%) too high. In rev-vdW-DF2, 29 differences between them of over 0.2 eV (0.87 on average) were 58% off, and 86% had the right sign. So rev-vdW-DF2 missed our pass mark (0.2 eV and 25%, with differences under 50% off and 85% right in sign). RPBE met it. Trends between faces are barely tested. No measured case had a halogen, a precursor or a large ligand, or was on Mo or a silicide.", "In all 26 whole reactions that were checked against tabulated enthalpies (of metal halides, carbonyls and RuO₄), all four methods put the way from the gaseous precursor to the film too far uphill, by a mean 1.6 to 1.9 eV a molecule (47% to 57% of the mean size). Their spread doesn't show this error, and how it's shared among the steps is unknown.", "A random 162 steps were searched again on PET-MAD alone, about three times as hard and from another seed. In rev-vdW-DF2 its top was over 0.1 eV lower (about 14% of a typical barrier) in 24, and that much higher in 11. Only 10 of the lower ones were converged saddles that lead to the products, and those were at most 0.5 eV lower.", "As a test of the program alone, VASP made r²SCAN+rVV10 single points on the same structures for 1099 steps of smaller fragments without spin. Its barriers differed from our DFT code's by a mean 0.004 eV (0.6% of their mean size), and by at most 0.03."], "outcome": "The top is a saddle that was converged on DFT's forces, with a negative curvature along its mode. DFT relaxations from its two sides gave the structures before and after it. Those could stop at 0.05 eV/Å, so either may be a shelf and no true minimum.", "top_above_the_reactants_eV": {"rev-vdW-DF2": -0.01, "r²SCAN+rVV10": 0.05, "optB88-vdW": -0.03, "RPBE": 0.09, "range": "0.12 eV, of values near zero (0.08 eV without RPBE)"}, "rates": {"about": "By transition-state theory, at kT/h over the highest in free energy of the top and the two sides, with no tunnelling, diffusion or count of equivalent paths. Where two fragments meet, a constant is per site, and is to be multiplied by both coverages. The adsorbate's atoms vibrate harmonically on a rigid slab, with imaginary modes and those under 50 cm⁻¹ raised to that, which understates the entropy of what is loosely bound.", "°C": [200, 300, 400], "forward": {"rev-vdW-DF2_zero_point_change_to_the_top_eV": 0.0, "rev-vdW-DF2_prefactor_over_the_top_at_300_°C_per_s": "3.6e+12", "log10_rate_constant_per_s": {"rev-vdW-DF2": [12.6, 12.6, 12.6], "r²SCAN+rVV10": [12.0, 12.1, 12.2], "optB88-vdW": [12.9, 12.9, 12.8], "RPBE": [11.6, 11.8, 11.9], "range": [1.3, 1.1, 0.9], "range_without_RPBE": [0.9, 0.8, 0.6]}}}, "in_rev-vdW-DF2": {"apart": {"Zn(C2H5)2*": "Zn to 3 Ir; C to 1 Ir (×2)", "IrCl(CO)3*": "Ir to 3 Ir; C to 1 Ir (×2); Cl to 1 Ir", "Ir(CO)3*": "Ir to 3 Ir; C to 1 Ir"}, "along_the_path": {"before": {"eV_against_the_top_on_the_structures_mesh": 0.0, "parting_Ir16–Cl23_Å": 2.69, "forming_Zn1–Cl23_Å": 3.31, "bonded": "Zn to 3 Ir; C to 1 Ir (×4); Ir to 3 Ir; Cl to 1 Ir"}, "top": {"eV_against_the_top_on_the_structures_mesh": 0.0, "parting_Ir16–Cl23_Å": 2.78, "forming_Zn1–Cl23_Å": 3.09, "bonded": "Zn to 3 Ir; C to 1 Ir (×4); Ir to 3 Ir; Cl to 1 Ir"}, "after": {"eV_against_the_top_on_the_structures_mesh": -1.24, "parting_Ir16–Cl23_Å": 4.58, "forming_Zn1–Cl23_Å": 2.13, "bonded": "Zn to 3 Ir; C to 1 Ir (×4); Ir to 3 Ir"}}, "at_the_top": {"bonds_to_the_slab_Å": {"Zn1–Ir(s)": [2.38, 2.63, 2.67], "C2–Ir(s)": [2.19], "C9–Ir(s)": [2.2], "Ir16–Ir(s)": [2.67, 2.78, 2.82], "C17–Ir(s)": [2.02], "C21–Ir(s)": [2.02], "Cl23–Ir(s)": [2.42]}, "own_bonds_Å": {"Zn1–C2": 2.43, "Zn1–H4": 1.9, "C2–H4": 1.14, "C2–C5": 1.52, "Zn1–C9": 2.35, "Zn1–H11": 1.87, "C9–H11": 1.14, "C9–C12": 1.53, "Ir16–C17": 2.02, "C17–O18": 1.18, "Ir16–C19": 1.88, "C19–O20": 1.16, "Ir16–C21": 2.0, "C21–O22": 1.19, "Ir16–Cl23": 2.78}, "bader_charge_e": -0.22, "bader_charges_e": {"Zn1": 0.7, "C2": -0.16, "C5": 0.03, "C9": -0.16, "C12": 0.03, "Ir16": 0.47, "C17": 0.83, "O18": -1.09, "C19": 0.95, "O20": -1.09, "C21": 0.81, "O22": -1.09, "Cl23": -0.43}, "work_function_eV": {"clean": 5.75, "with_it": 5.29}, "d_band_centre_of_the_bonded_atoms_when_clean_eV": -2.13, "largest_move_of_a_slab_atom_Å": 0.25, "wavenumbers_cm-1": "17i 42 51 58 63 65 73 87 90 96 99 107 110 122 129 185 198 225 226 227 240 241 248 268 274 381 390 407 416 424 432 450 481 486 491 557 608 613 909 915 955 973 989 993 1169 1172 1231 1321 1340 1346 1368 1379 1391 1402 1414 1415 1758 1782 1992 2472 2513 2836 2892 2935 2937 2949 2955 2986 2995", "structure_Å": "Zn1 0.00 0.00 2.02; C2 -0.24 2.39 2.35; H3 0.69 2.98 2.44; H4 -0.02 1.56 3.10; C5 -1.42 3.15 2.95; H6 -2.37 2.61 2.87; H7 -1.56 4.12 2.43; H8 -1.23 3.38 4.02; C9 -2.27 -0.49 2.37; H10 -2.65 0.52 2.60; H11 -1.39 -0.63 3.09; C12 -3.25 -1.54 2.89; H13 -2.97 -2.56 2.59; H14 -3.29 -1.52 4.00; H15 -4.27 -1.33 2.52; Ir16 -0.12 -5.84 2.31; C17 -2.08 -5.33 2.17; O18 -2.94 -5.19 2.97; C19 0.34 -5.81 4.13; O20 0.65 -5.80 5.24; C21 -0.40 -7.81 2.17; O22 -0.55 -8.69 2.96; Cl23 0.07 -3.06 2.44; Ir(s) -1.84 -0.52 0.22; Ir(s) 1.10 -0.53 -0.03; Ir(s) -0.37 1.94 0.21; Ir(s) -1.80 -5.23 0.17; Ir(s) -0.34 -7.65 0.16; Ir(s) 1.06 -5.23 -0.01; Ir(s) -0.34 -2.86 0.07"}}, "notes": ["Zn(C2H5)2Cl* has no energy, as it relaxed to ZnCl* + 2 C2H5*.", "Whatever has over nine atoms other than H is in a wider cell than the rest. Each energy is taken against its own cell's clean slab.", "Past the top further bonds part, to give Ir(CO)3* + ZnCl* + 2 C2H5*, so the path doesn't end at the equation's products, and any backward rate follows only from detailed balance.", "In optB88-vdW the top lies below the reactants or the products, so the barrier is only the rise to the higher of those."], "run_times": ["a search for a fragment's poses with the learned potential PET-MAD (165 atoms): 3,845 s on 16 vCPUs (Intel Xeon).", "a search for a step's saddles with the learned potential PET-MAD (173 atoms): 7,446 s on 16 vCPUs (AMD EPYC).", "rev-vdW-DF2 search for a saddle and its ends in our DFT code, with the learned potential PET-MAD choosing the steps (173 atoms): 3,129 s on 16 vCPUs (Intel Xeon).", "rev-vdW-DF2 relaxation of a slab in our DFT code (150 atoms): 177 s on 16 vCPUs (AMD EPYC).", "a run of our DFT code that needed more memory, 2 runs (150 to 173 atoms): 260 to 323 s each on 16 vCPUs (AMD EPYC, Intel Xeon).", "rev-vdW-DF2 single point on a slab in our DFT code, with a search for lower electronic states, 2 runs (150 to 173 atoms): 962 to 1,319 s each on 32 vCPUs (AMD EPYC).", "r²SCAN+rVV10 single point on a slab in our DFT code, with a search for lower electronic states, 2 runs (150 to 173 atoms): 475 to 584 s each on 16 vCPUs (AMD EPYC).", "optB88-vdW single point on a slab in our DFT code, with a search for lower electronic states, 2 runs (150 to 173 atoms): 189 to 289 s each on 16 vCPUs (AMD EPYC).", "RPBE single point on a slab in our DFT code, with a search for lower electronic states, 2 runs (150 to 173 atoms): 123 to 296 s each on 16 vCPUs (AMD EPYC, Intel Xeon).", "rev-vdW-DF2 single point on a slab in our DFT code, with a search for lower electronic states (150 atoms): 111 s on 16 vCPUs (AMD EPYC).", "searches for saddles and their ends with a learned potential, and not DFT (173 atoms): 27 s on one shared H100.", "rev-vdW-DF2 force constants of an adsorbate by finite differences in our DFT code, 4 runs (173 atoms): 2,362 to 6,790 s each on 16 vCPUs (AMD EPYC, Intel Xeon)."]}